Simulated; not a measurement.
{"formula": "LiGaW2O8", "space_group": "P2/c", "property": "phonon spectrum", "method": {"name": "harmonic phonons by finite displacements in r²SCAN", "program": "The DFT code for the forces and phonopy 4.13 for the interpolation, with our own scripts for the force constants and sums", "known_error": "In our tests of r²SCAN on insulators without moments, the highest optical frequency at Γ, without any longitudinal shift, was typically 1.3% from the measured one (91 crystals) and the entropy at 298 K 1.2% (62), with nine in ten within about 6 and 4%, but one soft polar mode was 30% too low."}, "notes": ["The force constants are from frozen waves at 8 distinct wavevectors, on a superlattice that is at least 9 Å across.", "The LO–TO splitting is from Born charges and ε∞ found by perturbation theory with r²SCAN.", "On a superlattice under 10 Å across the displacements may be off by 5% or more, since it has few of the long waves on which they rest.", "The sums over the modes are given whether or not the crystal survives to each temperature, and leave out anharmonicity and thermal expansion.", "An instability between the calculated wavevectors could be missed, as could a weak one to a uniform strain.", "The Debye temperature is that of a Debye spectrum with the same mean frequency, and can lie far from the usual one, which rests on the sound waves.", "The dispersion's lines are in the reciprocal axes of the conventional cell, and run from Γ up to the wave that doubles the primitive cell. A point with * is interpolated, which is least sure for the lowest branches, and can make a real mode imaginary. At ζ = 0 the longitudinal modes have their shift for that direction. On a superlattice under 10 Å across, a low mode with * can be off by half or more, as one was in our test of HfVGe.", "Wavevectors q are in the reciprocal axes of the conventional cell.", "The values leave out spin–orbit coupling.", "The remaining notes are on the crystal's structure and ground state.", "A real form can lie above another if it is made at high pressure or temperature. DFT can also misrank two forms, as r²SCAN puts rutile above anatase, and hcp Co above bcc.", "In a wide-gap oxide of Ti, V, Nb, Ta, Mo or W, the gap in r²SCAN is typically 0 to 15% below the measured edge of absorption, by our tests."], "caution": "The crystal's structure or ground state is in some doubt; see the notes after the results.", "structure": {"cell": {"a": 9.3, "b": 5.665, "c": 4.884, "beta": 90.41}, "sites": [["Li", "2e", 0, 0.16, 0.25], ["Ga", "2f", 0.5, 0.1681, 0.25], ["W", "4g", 0.2498, 0.316, 0.7429], ["O", "4g", 0.1278, 0.1203, 0.6007], ["O", "4g", 0.1524, 0.4005, 0.0589], ["O", "4g", 0.3698, 0.3799, 0.426], ["O", "4g", 0.3861, 0.1186, 0.9105]], "relaxed_in": "r²SCAN", "starting_structure": "a calculated one from the Materials Project"}, "values": {"has_imaginary_modes": false, "highest_frequency_cm-1": 998, "optical_frequencies_at_gamma_cm-1": [68, 81, 89, 104, 133, 144, 151, 170, 178, 189, 200, 201, 203, 208, 222, 225, 233, 241, 242, 247, 260, 265, 266, 269, 270, 273, 285, 289, 290, 297, 322, 325, 326, 326, 328, 332, 352, 366, 370, 374, 399, 428, 432, 447, 459, 463, 477, 479, 494, 510, 524, 527, 545, 579, 590, 635, 668, 677, 681, 715, 720, 747, 797, 810, 847, 939, 950, 955, 997], "frequencies_at_zone_boundary_cm-1": {"q = (1/2, 0, 0)": [32, 36, 48, 63, 70, 94, 106, 115, 143, 151, 169, 181, 192, 200, 201, 203, 212, 219, 223, 241, 241, 251, 253, 254, 261, 262, 273, 276, 283, 287, 289, 303, 304, 313, 315, 322, 331, 343, 349, 364, 373, 374, 398, 415, 421, 441, 446, 460, 475, 478, 483, 501, 508, 521, 534, 546, 580, 587, 629, 671, 682, 711, 712, 715, 798, 809, 818, 847, 940, 950, 981, 997], "q = (0, 1/2, 0)": [51, 67, 92, 93, 94, 98, 99, 134, 135, 153, 156, 178, 193, 201, 201, 206, 206, 231, 240, 241, 247, 252, 256, 256, 263, 263, 265, 267, 277, 284, 287, 298, 307, 317, 319, 333, 336, 343, 344, 352, 362, 407, 409, 424, 426, 431, 438, 455, 457, 476, 487, 494, 500, 529, 535, 553, 584, 613, 628, 676, 686, 700, 715, 747, 760, 791, 808, 847, 942, 967, 967, 995], "q = (1/2, 1/2, 0)": [64, 74, 82, 92, 93, 98, 98, 133, 145, 155, 156, 164, 190, 201, 206, 208, 218, 222, 240, 243, 243, 246, 251, 261, 262, 264, 264, 273, 280, 280, 287, 296, 308, 311, 314, 325, 343, 347, 352, 352, 359, 410, 411, 413, 426, 433, 434, 455, 469, 478, 483, 487, 500, 528, 538, 553, 586, 629, 629, 673, 677, 685, 715, 744, 774, 781, 826, 839, 943, 957, 976, 994], "q = (1/2, 0, 1/2)": [91, 91, 98, 98, 106, 106, 124, 124, 144, 144, 164, 164, 190, 190, 197, 197, 225, 225, 233, 233, 236, 236, 243, 243, 265, 265, 267, 267, 283, 283, 313, 313, 315, 315, 338, 338, 344, 344, 348, 348, 360, 360, 396, 396, 416, 416, 439, 439, 468, 468, 483, 483, 528, 528, 534, 534, 597, 597, 663, 663, 692, 692, 761, 761, 785, 785, 829, 829, 948, 948, 976, 976], "q = (0, 0, 1/2)": [91, 91, 97, 97, 106, 106, 122, 122, 146, 146, 169, 169, 183, 183, 203, 203, 222, 222, 231, 231, 236, 236, 246, 246, 262, 262, 276, 276, 279, 279, 307, 307, 314, 314, 334, 334, 347, 347, 351, 351, 357, 357, 395, 395, 420, 420, 438, 438, 468, 468, 482, 482, 532, 532, 532, 532, 601, 601, 655, 655, 695, 695, 756, 756, 808, 808, 812, 812, 951, 951, 974, 974], "q = (0, 1/2, 1/2)": [96, 96, 99, 99, 113, 113, 124, 124, 150, 150, 156, 156, 192, 192, 213, 213, 222, 222, 237, 237, 241, 241, 247, 247, 256, 256, 279, 279, 288, 288, 296, 296, 312, 312, 332, 332, 343, 343, 371, 371, 382, 382, 388, 388, 416, 416, 444, 444, 469, 469, 498, 498, 516, 516, 527, 527, 613, 613, 638, 638, 679, 679, 761, 761, 796, 796, 814, 814, 947, 947, 976, 976], "q = (1/2, 1/2, 1/2)": [96, 96, 100, 100, 106, 106, 130, 130, 154, 154, 156, 156, 186, 186, 217, 217, 222, 222, 227, 227, 242, 242, 249, 249, 258, 258, 272, 272, 285, 285, 309, 309, 311, 311, 335, 335, 341, 341, 366, 366, 382, 382, 391, 391, 411, 411, 443, 443, 471, 471, 499, 499, 516, 516, 529, 529, 616, 616, 636, 636, 676, 676, 764, 764, 789, 789, 818, 818, 948, 948, 975, 975]}, "dispersion_cm-1": {"(ζ, 0, 0)": {"ζ = 0": [0, 0, 0, 68, 81, 89, 104, 133, 145, 151, 170, 178, 189, 200, 201, 203, 210, 222, 225, 237, 241, 242, 258, 264, 265, 266, 269, 273, 284, 285, 290, 297, 301, 322, 326, 326, 328, 332, 352, 359, 370, 374, 399, 411, 428, 444, 447, 459, 463, 477, 489, 495, 510, 527, 535, 545, 579, 590, 635, 668, 681, 699, 715, 720, 797, 810, 818, 847, 939, 950, 981, 997], "ζ = 1/4*": [18, 23, 40, 60, 76, 92, 105, 126, 144, 151, 169, 180, 191, 199, 202, 203, 211, 222, 222, 239, 241, 245, 256, 261, 262, 264, 271, 275, 284, 286, 292, 295, 306, 314, 322, 322, 331, 339, 350, 362, 372, 374, 399, 413, 426, 442, 447, 459, 468, 478, 487, 497, 509, 524, 535, 545, 580, 589, 632, 669, 682, 703, 715, 718, 797, 810, 818, 847, 939, 950, 981, 997], "ζ = 1/2": [32, 36, 48, 63, 70, 94, 106, 115, 143, 151, 169, 181, 192, 200, 201, 203, 212, 219, 223, 241, 241, 251, 253, 254, 261, 262, 273, 276, 283, 287, 289, 303, 304, 313, 315, 322, 331, 343, 349, 364, 373, 374, 398, 415, 421, 441, 446, 460, 475, 478, 483, 501, 508, 521, 534, 546, 580, 587, 629, 671, 682, 711, 712, 715, 798, 809, 818, 847, 940, 950, 981, 997]}, "(0, ζ, 0)": {"ζ = 0": [0, 0, 0, 68, 81, 92, 104, 133, 144, 151, 172, 178, 189, 200, 201, 205, 208, 222, 225, 233, 242, 247, 252, 260, 265, 269, 270, 273, 280, 289, 290, 290, 297, 322, 325, 326, 326, 328, 352, 366, 370, 374, 394, 410, 428, 432, 447, 463, 477, 479, 482, 495, 517, 524, 545, 546, 579, 635, 668, 668, 677, 681, 720, 728, 747, 810, 815, 847, 950, 955, 972, 997], "ζ = 1/4*": [28, 46, 69, 82, 84, 96, 98, 133, 143, 152, 161, 187, 192, 193, 200, 204, 218, 226, 235, 238, 243, 247, 256, 259, 261, 265, 266, 274, 279, 285, 287, 290, 303, 316, 319, 326, 335, 337, 350, 354, 377, 395, 398, 413, 422, 431, 453, 458, 463, 483, 486, 489, 508, 527, 540, 550, 579, 629, 639, 674, 680, 697, 716, 737, 753, 804, 810, 848, 944, 963, 969, 996], "ζ = 1/2": [51, 67, 92, 93, 94, 98, 99, 134, 135, 153, 156, 178, 193, 201, 201, 206, 206, 231, 240, 241, 247, 252, 256, 256, 263, 263, 265, 267, 277, 284, 287, 298, 307, 317, 319, 333, 336, 343, 344, 352, 362, 407, 409, 424, 426, 431, 438, 455, 457, 476, 487, 494, 500, 529, 535, 553, 584, 613, 628, 676, 686, 700, 715, 747, 760, 791, 808, 847, 942, 967, 967, 995]}, "(0, 0, ζ)": {"ζ = 0": [0, 0, 0, 68, 81, 89, 104, 133, 144, 151, 170, 178, 191, 200, 201, 203, 210, 222, 225, 235, 241, 242, 248, 265, 266, 269, 269, 273, 285, 285, 290, 297, 322, 324, 326, 326, 328, 332, 352, 359, 370, 374, 385, 399, 428, 434, 447, 459, 463, 477, 480, 495, 510, 527, 544, 545, 590, 635, 664, 668, 681, 715, 720, 729, 797, 806, 810, 847, 939, 950, 965, 997], "ζ = 1/4*": [46, 55, 87, 88, 98, 103, 120, 128, 145, 149, 155, 168, 190, 192, 194, 208, 212, 226, 230, 236, 237, 243, 246, 248, 266, 270, 271, 274, 281, 290, 291, 308, 315, 317, 323, 333, 338, 345, 353, 357, 363, 366, 392, 401, 420, 434, 437, 451, 456, 479, 482, 492, 515, 520, 543, 543, 587, 619, 662, 664, 679, 705, 738, 753, 798, 803, 814, 835, 942, 958, 961, 990], "ζ = 1/2": [91, 91, 97, 97, 106, 106, 122, 122, 146, 146, 169, 169, 183, 183, 203, 203, 222, 222, 231, 231, 236, 236, 246, 246, 262, 262, 276, 276, 279, 279, 307, 307, 314, 314, 334, 334, 347, 347, 351, 351, 357, 357, 395, 395, 420, 420, 438, 438, 468, 468, 482, 482, 532, 532, 532, 532, 601, 601, 655, 655, 695, 695, 756, 756, 808, 808, 812, 812, 951, 951, 974, 974]}}, "density_of_states": {"bin_width_cm-1": 50, "percent_of_modes": [1, 6, 6, 7, 12, 11, 10, 7, 6, 7, 5, 2, 2, 4, 2, 3, 3, 0, 2, 4]}, "mean_frequency_cm-1": 399, "mean_frequency_by_element_cm-1": {"Li": 289, "Ga": 221, "W": 194, "O": 487}, "debye_temperature_of_the_mean_frequency_K": 766, "widest_gap_cm-1": 91, "branch_groups": [{"branches": 56, "range_cm-1": [0, 557], "kinetic_energy_percent": {"O": 59, "W": 20, "Ga": 11, "Li": 11}}, {"branches": 12, "range_cm-1": [579, 848], "kinetic_energy_percent": {"O": 95}}, {"branches": 4, "range_cm-1": [939, 998], "kinetic_energy_percent": {"O": 94}}], "zero_point_energy_meV_per_atom": 74.3, "vibrational_free_energy_meV_per_atom": {"50 K": 74, "100 K": 73, "200 K": 65, "298 K": 50, "600 K": -30, "1000 K": -190}, "vibrational_entropy_J_per_K_mol_atoms": {"50 K": 1.0, "100 K": 4.0, "200 K": 11.3, "298 K": 17.8, "600 K": 32.2, "1000 K": 44.2}, "isochoric_heat_capacity_J_per_K_mol_atoms": {"50 K": 2.3, "100 K": 6.9, "200 K": 14.2, "298 K": 18.2, "600 K": 22.7, "1000 K": 24.1}, "isochoric_specific_heat_at_298_K_J_per_g_K": 0.381, "mean_on_site_force_constant_N_per_m": {"Li": 36, "Ga": 241, "W": 768, "O": 273}, "rms_displacement_along_one_axis_at_298_K_Å": {"Li": 0.133, "Ga": 0.07, "W": 0.062, "O": 0.079}, "rms_displacement_along_one_axis_at_0_K_Å": {"Li": 0.095, "Ga": 0.037, "W": 0.027, "O": 0.054}, "rms_displacement_by_axis_at_298_K_Å": {"Li": {"a": 0.131, "b": 0.143, "c": 0.125}, "Ga": {"a": 0.072, "b": 0.073, "c": 0.064}, "W": {"a": 0.068, "b": 0.061, "c": 0.056}, "O": {"a": 0.08, "b": 0.081, "c": 0.076}}}, "ground_state": {"method": "r²SCAN", "program": "dft", "energy_above_hull_meV_per_atom": 7, "magnetic_order": "none"}, "notes_on_the_results": {"notes": ["The optical frequencies at Γ are without the shift of the longitudinal modes, which takes none above the highest.", "The zone's boundary is listed only where a wave doubles the cell. The softest mode there has 62% of its kinetic energy on W, 21% on O and 17% on Ga, and moves the atoms mostly along b. Ga moves furthest.", "The remaining notes are on the crystal's structure and ground state.", "The crystal lies 7 meV per atom above another structure of this formula, one built by analogy with a form of LiInW₂O₈, in space group C2/c."]}, "run_times": {"this_property": ["r²SCAN single point, 39 runs (24 atoms, 48 k-points): 16 to 30 s each on 4 vCPUs (AMD EPYC), summing to 17 min.", "r²SCAN single point, 127 runs (48 atoms, 24 k-points): 12 to 38 s each on 16 vCPUs, summing to 40 min.", "r²SCAN DFPT permittivity and Born charges with their ground state (24 atoms, 36 k-points, further k-points of its own for the field's response): 14 s on 16 vCPUs (AMD EPYC).", "phonopy, phonon spectrum and thermal properties from given force constants (24 atoms): 20 s on 4 vCPUs (Intel Xeon).", "phonopy, phonon density of states from given force constants (24 atoms): 6 s on 4 vCPUs (Intel Xeon).", "phonopy, phonon dispersion from given force constants (24 atoms): 2 s on 4 vCPUs (Intel Xeon).", "Together these used 12 vCPU-hours."]}}